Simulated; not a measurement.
{"formula": "La3Sb2Se", "space_group": "Immm", "property": "Mössbauer parameters", "of": {"nucleus": "121Sb"}, "method": {"name": "r²SCAN+rVV10", "program": "dft", "known_error": "In our tests its isomer shifts missed 16 measured ones by 0.5 mm/s on average, and its quadrupole couplings missed 83 measured ones of various elements, three of them Sb's, by 10% in the median."}, "notes": ["The parameters are for atoms at rest. Velocities are for the γ ray of 37.13 keV. The coupling is eQVzz, for the ground level's tabulated quadrupole moment Q of −543 mb (Stone, IAEA, INDC(NDS)-0833, 2021).", "The isomer shift is against InSb, from the density at the nucleus by a straight line that is fitted to the measured shifts of 16 sites. In our tests that line put InSb itself at +0.47 mm/s, and not at zero. How well it ranks similar crystals hasn't been tested.", "Spin–orbit coupling is left out, which can move the gradients at and beside Sb. In our tests it moved some heavy elements' by next to nothing, and Bi's in Bi₂Se₃ by over half."], "caution": "Some of these results are doubtful; see the notes after them.", "structure": {"cell": {"a": 4.521, "b": 6.395, "c": 13.524}, "sites": [["La", "2a", 0, 0, 0], ["La", "4i", 0, 0, 0.3382], ["Sb", "4j", 0.5, 0, 0.1684], ["Se", "2d", 0.5, 0, 0.5]], "relaxed_in": "r²SCAN+rVV10", "starting_structure": "a calculated one from the Alexandria database"}, "values": {"sites": {"Sb": {"isomer_shift_mm_per_s": 1.12, "quadrupole_coupling_mm_per_s": 0.27, "Vzz_1e21_V_per_m2": -0.62, "asymmetry": 0.31, "Vzz_axis": "along a"}}}, "ground_state": {"method": "r²SCAN+rVV10", "program": "dft", "energy_above_hull_meV_per_atom": 0, "magnetic_order": "none"}, "notes_on_the_results": {"notes": ["At Sb, a coarser mesh of k-points changes the quadrupole coupling by 0.03 mm/s.", "By Löwdin's projections, Sb's valence shell holds 1.52 s and 3.89 p electrons, of which the p orbital along the axis of Vzz holds 1.30 electrons, and the two across it 1.29 each on average. These counts move charge from anions to cations, so they compare only between sites with like neighbours, and to about 0.03 electron. In our tests an imbalance of under 0.2 electron followed the gradient poorly. In a few test crystals an s electron was worth about −19 mm/s of shift, and a p electron +1."]}, "run_times": {"this_property": ["r²SCAN+rVV10 single point with electric field gradients, 2 runs (6 atoms): 14 s (960 k-points) and 25 s (1,944 k-points) on 16 vCPUs (Intel Xeon).", "r²SCAN+rVV10 single point (6 atoms, 480 k-points): 69 s on 4 vCPUs (Intel Xeon).", "Together these used 15 vCPU-minutes."]}}